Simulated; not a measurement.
{"formula": "Sr3Ga2O6", "space_group": "I4/mmm", "property": "vacancy", "of": {"defect": "Sr vacancy", "site": ["Sr", "4e", 0, 0, 0.1816], "charge": 0}, "method": {"name": "r²SCAN supercell, relaxed in a fixed cell", "program": "dft", "known_error": "In 25 pure metals the vacancy's energy was 0.3 eV from the measured one on average and up to 1.1 eV off, and five vacancies other than O's in compounds with a gap were 0.2 to 1.1 eV too low; no alloy or metallic compound was checked, and of magnetic compounds only two oxides, whose O vacancies were 0.3 and 0.9 eV too high."}, "notes": ["It is in a supercell of 99 atoms that repeats every 11.6 Å.", "In the compound the chemical potential of Sr is at most its element's, and wherever it is lower, the vacancy costs less by as much.", "Only the neutral defect was calculated, though in a crystal with a gap a charged one may cost less.", "An element's sites are numbered in the order in which the structure lists them.", "The remaining notes are on the crystal's structure and ground state.", "The gap in r²SCAN is typically 20 to 30% too narrow, by our tests."], "caution": "Some of these results are doubtful; see the notes after them.", "values": {"formation_energy_with_its_atom_put_in_its_element_eV": 7.9, "the_same_with_no_atom_moved_eV": 9.7, "element_as": "fcc Sr (space group Fm-3m, ferromagnetic in r²SCAN, unlike the real metal; the moments lower that metal by about 8 meV per Sr atom)", "change_of_net_moment_muB": 0.0}, "structure": {"cell": {"a": 3.851, "c": 20.169}, "sites": [["Sr", "2a", 0, 0, 0], ["Sr", "4e", 0, 0, 0.1816], ["Ga", "4e", 0, 0, 0.3962], ["O", "4e", 0, 0, 0.3037], ["O", "8g", 0, 0.5, 0.0845]], "relaxed_in": "r²SCAN", "starting_structure": "a calculated one from the Open Quantum Materials Database"}, "ground_state": {"method": "r²SCAN", "program": "dft", "energy_above_hull_meV_per_atom": 16, "magnetic_order": "none"}, "notes_on_the_results": {"notes": ["Of the sites that DFT relaxed, the cheapest is Sr2.", "Relaxing moves the nearest atoms: 9 O by 0.07 to 0.21 Å outwards.", "The crystal's gap in r²SCAN is 1.78 eV, and the vacancy leaves 2.0 holes in the valence band or near it. Electrons or holes crowd the band of so small a cell, and an estimate of that, 0.49 eV, has been taken off the energy. Even so, the vacancy's energy can lie 0.5 eV from a lone one's.", "Many real oxides, nitrides and halides trap a hole on one or two anions beside a cation's vacancy, and a functional without exact exchange tends to spread it. So such a vacancy's empty levels may lie much deeper in the gap, and nothing here shows that it is a shallow acceptor.", "A learned potential (PET-OMat) gave DFT its first guesses, and found no other low minimum by pushing the atoms around this vacancy. Seven further starting structures for DFT had a new bond between two of the vacancy's anions. Those gave no clearly lower form. Also relaxed: Sr1 from its first guess, 0.76 eV higher (its largest move is O's 0.16 Å); Sr2 from a starting structure with bonded anions, 1.20 eV higher (its largest move is O's 0.59 Å and its shortest new contact is O–O at 1.57 Å); Sr2 from a starting structure with bonded anions, 1.41 eV higher (its largest move is O's 2.51 Å and its shortest new contact is O–O at 1.52 Å); Sr1 from a starting structure with bonded anions, 1.80 eV higher; Sr2 from a starting structure with bonded anions, 2.61 eV higher; Sr1 from a starting structure with bonded anions, 2.74 eV higher."]}, "run_times": {"this_property": ["The learned potential PET-OMat, relaxations of a supercell with a vacancy (98 atoms, 2 defect positions): 83 s on 16 vCPUs (AMD EPYC).", "r²SCAN relaxation in a fixed cell, 10 runs (9 k-points): from 27 s (98 atoms, 5 steps) to 1.9 min (98 atoms, 12 steps) on 16 vCPUs (AMD EPYC), summing to 13 min.", "r²SCAN single point, 21 runs (98 atoms): from 18 s (9 k-points) to 98 s (9 k-points, spin-polarised) on 16 vCPUs (AMD EPYC), summing to 23 min.", "r²SCAN single point, 2 runs (11 atoms): 10 s (144 k-points) and 10 s (81 k-points) on 4 vCPUs (AMD EPYC).", "Together these used 9.9 vCPU-hours.", "Its runs, timed or not, include those on the perfect crystal, but not any shared ones behind its element's energy."]}}